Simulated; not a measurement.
{"formula": "Hf2NiPdCu2Al2", "space_group": "P-4m2", "property": "electric field gradients and quadrupole couplings", "method": {"name": "r²SCAN", "program": "our DFT code", "known_error": "In our tests on 74 crystals, 83 quadrupole couplings of various elements lay typically 10% from the measured ones, and within 25% four times in five, though small ones can be far off."}, "notes": ["The gradients are for atoms at rest. Vzz is the tensor's principal value of largest size. A coupling is the size of eQVzz/h, for the isotope's tabulated quadrupole moment Q (Stone, IAEA, INDC(NDS)-0833, 2021). A site's number counts its element's sites in the structure's order.", "Spin–orbit coupling is left out, which can move the gradients at and beside Hf. In our tests it moved some heavy elements' by next to nothing, and Bi's in Bi₂Se₃ by over half.", "The gradient at Ni is less sure than the known error says. In our repeats of gradients over 0.3 × 10²¹ V/m² that passed our other checks, our DFT code's and VASP's sizes differed by over a quarter at 17 of 48 sites of Ni and 12 of 44 of Ir, against 4% of all others."], "caution": "Some of these results are doubtful; see the notes after them.", "structure": {"cell": {"a": 4.362, "c": 6.24}, "sites": [["Hf", "2g", 0, 0.5, 0.2376], ["Ni", "1a", 0, 0, 0], ["Pd", "1c", 0.5, 0.5, 0.5], ["Cu", "1b", 0.5, 0.5, 0], ["Cu", "1d", 0, 0, 0.5], ["Al", "2g", 0, 0.5, 0.7553]], "relaxed_in": "r²SCAN", "starting_structure": "a calculated one from the Open Quantum Materials Database"}, "values": {"sites": {"Hf": {"Vzz_1e21_V_per_m2": -1.58, "asymmetry": 0.13, "isotope": "177Hf", "quadrupole_coupling_size_MHz": 129, "highest_NQR_line_MHz": 27.6}, "Ni": {"Vzz_1e21_V_per_m2": 0.12, "asymmetry": 0.0, "isotope": "61Ni", "quadrupole_coupling_size_MHz": 0.469, "highest_NQR_line_MHz": 0.235}, "Pd": {"Vzz_1e21_V_per_m2": null}, "Cu1": {"Vzz_1e21_V_per_m2": 0.54, "asymmetry": 0.0, "Vzz_axis": "along c", "isotope": "63Cu", "quadrupole_coupling_size_MHz": 2.89, "highest_NQR_line_MHz": 1.44}, "Cu2": {"Vzz_1e21_V_per_m2": -0.19, "asymmetry": 0.0, "Vzz_axis": "along c", "isotope": "63Cu", "quadrupole_coupling_size_MHz": 0.99, "highest_NQR_line_MHz": 0.495}, "Al": {"Vzz_1e21_V_per_m2": 0.12, "asymmetry": 0.17, "isotope": "27Al", "quadrupole_coupling_size_MHz": 0.421, "highest_NQR_line_MHz": 0.126}}}, "ground_state": {"method": "r²SCAN", "program": "our DFT code", "energy_above_hull_meV_per_atom": 21, "magnetic_order": "none"}, "notes_on_the_results": {"notes": ["In 10²¹ V/m², Vzz comes out as −0.17 (asymmetry 0.00) at Pd. That isn't given as a value, since it changes much with the k-points.", "At Cu1, a coarser mesh of k-points changes the gradient by 6%.", "At Cu2, a coarser mesh of k-points changes the gradient by 16%.", "By Löwdin's projections, Cu1's d orbitals hold 9.67 electrons, and dxy + dx²−y² − (dxz + dyz)/2 − dz² is 0.00, with z along the axis of Vzz; Cu2's d orbitals hold 9.69 electrons, and dxy + dx²−y² − (dxz + dyz)/2 − dz² is 0.00, with z along the axis of Vzz. These counts move charge from anions to cations, so they compare only between sites with like neighbours, and to about 0.03 electron. A positive imbalance makes Vzz more positive, but uneven p orbitals, which aren't counted, often outweigh it.", "At Hf, Ni and Al, a coarser mesh of k-points may change the gradient by up to a quarter, or by 0.04 × 10²¹ V/m² where it is small."]}, "run_times": {"this_property": ["Our DFT code, r²SCAN single point with electric field gradients (8 atoms, 3,380 k-points): 37 s on 16 vCPUs (AMD EPYC).", "Our DFT code, r²SCAN single point with electric field gradients (8 atoms, 1,620 k-points): 65 s on 4 vCPUs (AMD EPYC).", "Our DFT code, r²SCAN single point (8 atoms, 720 k-points): 36 s on 4 vCPUs (AMD EPYC).", "Together these used 17 vCPU-minutes."]}}